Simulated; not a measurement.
{"formula": "Rh6In5Ga", "space_group": "Cmmm", "property": "Bader charges", "method": {"name": "r²SCAN, with Bader's analysis of the density", "program": "our DFT code", "known_error": "In our tests on over 100 crystals, our DFT code's and VASP's mean charges of an element differed by 0.01 e in the median, and by about 0.3 e at most, in perchlorates, where our DFT code's match a calculation with all the electrons."}, "notes": ["A Bader charge is not an oxidation state: in a salt it's usually smaller, and in an alloy it also counts how the atoms share the space.", "Our own script averages the atoms' charges, and gives any maximum of the density on a bond between two like atoms of a non-metal or metalloid to those atoms.", "Electrons between the atoms, as in an electride, count as an atom's unless the density has a maximum there."], "values": {"mean_charges_e": {"Rh": -0.68, "In": 0.7, "Ga": 0.57}, "mean_basin_volumes_Å3": {"Rh": 17.7, "In": 14.7, "Ga": 12.2}}, "structure": {"cell": {"a": 4.503, "b": 13.512, "c": 6.307}, "sites": [["Rh", "4k", 0, 0, 0.2607], ["Rh", "8n", 0, 0.3391, 0.2555], ["In", "2b", 0.5, 0, 0], ["In", "4i", 0, 0.1676, 0], ["In", "4j", 0, 0.1679, 0.5], ["Ga", "2c", 0.5, 0, 0.5]], "relaxed_in": "r²SCAN", "starting_structure": "a calculated one from the Alexandria database"}, "ground_state": {"method": "r²SCAN", "program": "our DFT code", "energy_above_hull_meV_per_atom": 24, "magnetic_order": "none"}, "run_times": {"this_property": ["Our DFT code, r²SCAN single point with Bader charges (12 atoms, 480 k-points): 15 s on 16 vCPUs (AMD EPYC)."]}}